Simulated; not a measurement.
{"formula": "BaTa4O11", "space_group": "P6_322", "property": "Bader charges", "method": {"name": "r²SCAN, with Bader's analysis of the density", "program": "our DFT code", "known_error": "In our tests on over 100 crystals, our DFT code's and VASP's mean charges of an element differed by 0.01 e in the median, and by about 0.3 e at most, in perchlorates, where our DFT code's match a calculation with all the electrons."}, "notes": ["Sites are numbered by element in the order of the structure's list, and are given only where an element's atoms differ by 0.05 e or more.", "A Bader charge is not an oxidation state: in a salt it's usually smaller, and in an alloy it also counts how the atoms share the space.", "Our own script averages the atoms' charges, and gives any maximum of the density on a bond between two like atoms of a non-metal or metalloid to those atoms.", "The values leave out spin–orbit coupling.", "The remaining notes are on the crystal's structure and ground state.", "In a wide-gap oxide of Ti, V, Nb, Ta, Mo or W, the gap in r²SCAN is typically 0 to 15% below the measured edge of absorption, by our tests.", "With spin–orbit coupling a gap in r²SCAN is usually too narrow, so it needn't be nearer the real one than the gap without."], "caution": "The crystal's structure or ground state is in some doubt; see the notes after the results.", "values": {"mean_charges_e": {"Ba": 1.63, "Ta": 3.05, "O": -1.26}, "charges_of_unlike_sites_e": {"O1": -1.3, "O2": -1.23, "O3": -1.26}, "mean_basin_volumes_Å3": {"Ba": 22.4, "Ta": 9.1, "O": 13.6}}, "structure": {"cell": {"a": 6.316, "c": 12.463}, "sites": [["Ba", "2c", "1/3", "2/3", 0.25], ["Ta", "2d", "1/3", "2/3", 0.75], ["Ta", "6g", 0.6459, 0, 0], ["O", "4f", "1/3", "2/3", 0.0327], ["O", "6g", 0.243, 0, 0], ["O", "12i", 0.0713, 0.4349, 0.6523]], "relaxed_in": "r²SCAN", "starting_structure": "a calculated one from the Materials Project"}, "ground_state": {"method": "r²SCAN", "program": "our DFT code", "energy_above_hull_meV_per_atom": 12, "magnetic_order": "none"}, "notes_on_the_results": {"notes": ["The basins leave out 3% of the cell, where the density is under 0.001 electrons per bohr³.", "The remaining notes are on the crystal's structure and ground state.", "Another structure of this formula, one built by analogy with a form of PbTa₄O₁₁, in space group R32, lies 11 meV per atom below the crystal."]}, "run_times": {"this_property": ["Our DFT code, r²SCAN single point with Bader charges (32 atoms, 108 k-points): 85 s on 4 vCPUs (AMD EPYC)."]}}